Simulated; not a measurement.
{"formula": "Ca2CuGe", "space_group": "P2_1/m", "property": "relaxed structure and formation energy", "method": {"name": "r²SCAN", "program": "dft", "known_error": "On alloys and other crystals with few anions or none in our tests, it missed measured formation enthalpies by 0.05 eV per atom and volumes by 1.5% on average. Its competing phases and elements may have used any of our builds. Put on one zero, their energies agreed within 0.13 meV per atom in nine of ten, but about one magnetic run in fifty ended in another state."}, "notes": ["A learned potential took the relaxation's first steps, and DFT finished it. No distortion of lower symmetry was looked for, except any that an order of spins or orbitals brings, so the crystal may be unstable against one.", "The hull is built from a list of measured and predicted phases of these elements, in the same method. Most of those were relaxed by a learned potential and then loosely by DFT, which in a few left the potential's cell as it was.", "In our tests the cohesive energies of 22 transition metals missed by 0.4 eV per atom on average, and a compound carries its elements' errors in proportion.", "The states at the Fermi level are averaged over about 0.1 eV.", "A label such as Ca1 counts that element's sites, in the structure's order.", "The formation energy is relative to fcc Ca, fcc Cu and diamond Ge.", "Our list of phases has no other structure of this formula, so none was compared."], "caution": "Some of these results are doubtful; see the notes after them.", "structure": {"cell": {"a": 5.806, "b": 4.32, "c": 8.262, "beta": 109.58}, "sites": [["Ca", "2e", 0.2101, 0.25, 0.4233], ["Ca", "2e", 0.7139, 0.25, 0.9349], ["Cu", "2e", 0.1809, 0.25, 0.7731], ["Ge", "2e", 0.6541, 0.25, 0.2856]], "relaxed_in": "r²SCAN", "before_relaxation": {"source": "a calculated one from the Alexandria database", "space_group": "P2_1/m", "cell": {"a": 5.8, "b": 4.377, "c": 8.264, "beta": 109.69}, "sites": [["Ca", "2e", 0.2119, 0.25, 0.4245], ["Ca", "2e", 0.7148, 0.25, 0.9325], ["Cu", "2e", 0.175, 0.25, 0.7753], ["Ge", "2e", 0.6521, 0.25, 0.2849]]}}, "values": {"formation_energy_eV_per_atom": -0.452, "energy_above_hull_meV_per_atom": 93, "cohesive_energy_eV_per_atom": 3.44, "band_gap_eV": 0.0, "states_at_fermi_level_per_eV_per_atom": 0.5, "unenhanced_sommerfeld_coefficient_mJ_per_K2_per_mol_of_atoms": 1.17, "density_g_per_cm3": 3.68, "volume_Å3_per_atom": 24.41, "magnetic_order": "ferromagnetic", "kind_of_order_is_decided_in_this_method": false, "net_moment_μB_per_formula_unit": 0.22, "dimensions_of_bonding": 3, "is_polar": false, "nearest_neighbours_Å": {"Cu–Ge": 2.48, "Ca–Cu": 2.93}, "neighbours": {"Ca1": "3 Cu (1 at 2.95 and 2 at 3.16 Å), 4 Ge (1 at 3.04, 2 at 3.13 and 1 at 3.15 Å) and 6 Ca (2 at 3.78, 2 at 3.81 and 2 at 3.84 Å)", "Ca2": "4 Cu (1 at 2.93, 2 at 3.14 and 1 at 3.40 Å), 3 Ge (1 at 3.03 and 2 at 3.15 Å) and 6 Ca (2 at 3.71, 2 at 3.80 and 2 at 3.81 Å)", "Cu": "2 Ge at 2.48 Å (121° apart) and 7 Ca at 2.93 to 3.40 Å", "Ge": "2 Cu at 2.48 Å (121° apart) and 7 Ca at 3.03 to 3.15 Å"}, "lowest_mixture_of_other_formulas": [{"formula": "Ca2Ge", "space_group": "Pnma", "share_of_atoms": 0.625, "formation_energy_eV_per_atom": -0.723, "structure_is_from": "the Materials Project"}, {"formula": "CaCu5", "space_group": "P6/mmm", "share_of_atoms": 0.25, "formation_energy_eV_per_atom": -0.115, "structure_is_from": "the Materials Project"}, {"formula": "CaCuGe", "space_group": "Pnma", "share_of_atoms": 0.125, "formation_energy_eV_per_atom": -0.515, "structure_is_from": "the Materials Project"}], "energy_above_that_mixture_meV_per_atom": 93}, "notes_on_the_results": {"notes": ["Its moments are too faint for the states to be ranked, so the kind of order isn't decided.", "DFT often gives a metal weak moments that the real one lacks, so this one's may not be real."]}, "run_times": {"relaxation_and_ground_state": ["The learned potential PET-MAD, first guess at the structure, which DFT may not use (8 atoms): 11 s on 4 vCPUs (AMD EPYC).", "r²SCAN single point, 7 runs (8 atoms): from 21 s (48 k-points, spin-polarised) to 68 s (180 k-points, spin-polarised, light settings) on 4 vCPUs (Intel Xeon), summing to 5.2 min.", "r²SCAN single point, 4 runs (spin-polarised): from 29 s (8 atoms, 200 k-points, light settings) to 63 s (8 atoms, 480 k-points) on 16 vCPUs (Intel Xeon), summing to 2.6 min.", "r²SCAN relaxation (8 atoms, 210 k-points, spin-polarised, 6 steps): 43 s on 16 vCPUs (Intel Xeon).", "r²SCAN single point with band energies (8 atoms, 480 k-points, bands at 324 k-points, spin-polarised): 65 s on 16 vCPUs (Intel Xeon).", "Together these used 93 vCPU-minutes."]}}